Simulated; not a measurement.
{"formula": "YPd5In2", "space_group": "I4/mmm", "property": "orbital make-up of the electronic states", "method": {"name": "r²SCAN, with Löwdin's projections of the states", "program": "our DFT code", "known_error": "In our tests on 61 crystals, our DFT code and VASP agreed within 0.05 eV on a centre and 1 point on a share nine times in ten, but another choice of orbitals often changes a share by 10 to 60% of itself, and typically moves a centre by 0.1 eV, or by 0.3 for an early metal's d and 0.7 for a metal's p."}, "notes": ["Our DFT code projects the states on free atoms' orbitals, made orthogonal by Löwdin's method, and our own script averages over energy, so counts and shares are approximate.", "A shell's centre is the mean energy of the middle 80% of its filled states, over all its element's atoms, and its marks are the means around their 10% and 90% points. Its count includes its share of the bonds, so a formally empty shell has one too.", "Energies are from the Fermi level, and states are counted down to −12 eV, or −17 for Y 4d, In 5s and In 5p. A shell may have gaps between its marks, so its centre is a mean and needn't be a level. Weight in a distant band can pull a mark far out, and the centre too.", "Densities of states are of both spins, and are converged to about 5%, except beside narrow peaks and in dips. Those at the Fermi level are averaged over about 0.1 eV, so beside a steep edge they take in its tail.", "The rest of the states lies in shells that aren't named, such as most elements' outer s, or in no orbital, as between the atoms. Most metals' empty p shells aren't projected on, so their neighbours' counts and shares take in part of that weight.", "The d shell of Y is wide enough to take in part of the neighbours' states, so its weight in the filled states and at the Fermi level can be too high.", "These states are calculated without spin–orbit coupling, which would split In 5p."], "values": {"filled_shells": {"Y 4d": {"electrons_per_atom": 1.9, "centre_eV": -2.74, "lower_mark_eV": -4.5, "upper_mark_eV": -0.4}, "Pd 4d": {"electrons_per_atom": 9.3, "centre_eV": -2.96, "lower_mark_eV": -4.3, "upper_mark_eV": -1.5}, "In 5s": {"electrons_per_atom": 1.0, "centre_eV": -6.57, "lower_mark_eV": -9.3, "upper_mark_eV": -1.8}, "In 5p": {"electrons_per_atom": 2.1, "centre_eV": -3.85, "lower_mark_eV": -7.7, "upper_mark_eV": -0.5}}, "states_at_the_fermi_level_per_eV_per_atom": 0.28, "mean_states_per_eV_per_atom_in_ranges_from_the_fermi_level": {"−1.5 to 0 eV": 0.56, "−0.3 to 0 eV": 0.36, "0 to 0.3 eV": 0.24, "0 to 1.5 eV": 0.27}, "shares_at_the_fermi_level_percent": {"Pd 4d": 36, "In 5p": 27, "Y 4d": 15, "In 5s": 4, "the rest": 18}, "states_at_the_fermi_level_per_eV_per_atom_of_its_element": {"Y 4d": 0.34, "Pd 4d": 0.16, "In 5s": 0.043, "In 5p": 0.3}}, "structure": {"cell": {"a": 4.25, "c": 15.381}, "sites": [["Y", "2a", 0, 0, 0], ["Pd", "2b", 0, 0, 0.5], ["Pd", "8g", 0, 0.5, 0.1312], ["In", "4e", 0, 0, 0.2547]], "relaxed_in": "r²SCAN", "starting_structure": "a calculated one from the Alexandria database"}, "ground_state": {"method": "r²SCAN", "program": "our DFT code", "energy_above_hull_meV_per_atom": 21, "magnetic_order": "none"}, "notes_on_the_results": {"notes": ["Within 1.5 eV of the Fermi level the density of states, per eV and atom and averaged over about 0.1 eV, is highest (1.17) at −1.20 eV. Within 1.5 eV of the Fermi level it is lowest (0.23) at +0.20 eV."]}, "run_times": {"this_property": ["Our DFT code, r²SCAN single point with density of states (8 atoms, 9×9×9 k-mesh, 16×16×16 k-mesh for the density of states): 21 s on 16 vCPUs (AMD EPYC)."]}}